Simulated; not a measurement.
{"formula": "MnRuSi2", "space_group": "P4/mmm", "property": "optical response and colour of a metal", "method": {"name": "r²SCAN", "program": "dft", "known_error": "In our tests on 21 metals, its reflectance near 633 nm missed the measured one by 4 percentage points in the median, but by 19 to 28 in copper, TiN and AuAl₂, and in an earlier test by 38 in VN."}, "notes": ["The spectrum is that of independent particles, without local fields or spin–orbit coupling. The free electrons' damping isn't calculated, but taken as 0.1 eV. The transitions between bands are smeared by 0.1 eV, and their lifetimes, which would smooth peaks and dips, are left out.", "A reflectance is a flat surface's at normal incidence, and the colour is that of its mirror reflection in daylight. They and ε are means over polarisations. The film is free-standing and has that mean ε, and the sunlight is AM1.5G. The sphere is far smaller than the wavelength, and a value for a range is a mean over photon energy. The dip is the lowest clear local minimum from 390 to 750 nm, and its place is only rough.", "These are the figures of the magnetic order that is given, and can change much with that order. The plasma energy and colour can be far off if the moments are false.", "The lowest plasmon is taken as the first energy at which ε₁ rises through zero with an ε₂ under 2, or under 5 if that zero is sharp. The strongest peak of energy loss can lie far higher.", "The remaining notes are on the crystal's structure and ground state.", "r²SCAN can give a metal moments that are too large, or that the real one lacks, and can choose the wrong order."], "values": {"unscreened_plasma_energy_of_free_electrons_eV": 6.13, "least_unscreened_plasma_energy_over_polarisations_eV": 5.61, "polarisation_of_plasmon_and_onset": "across c", "lowest_plasmon_eV": 1.61, "interband_onset_eV": null, "width_of_clear_window_above_plasmon_eV": 0.0, "reflectance_percent": {"450 nm": 51, "550 nm": 40, "633 nm": 36, "650 nm": 34}, "permittivity_at_633_nm": {"ε1": 8.0, "ε2": 9.5}, "dip_in_reflectance": {"wavelength_nm": 720, "reflectance_percent": 31}, "interband_ε2": {"0.5 eV": 9.3, "0.75 eV": 8.7, "1 eV": 13, "1.25 eV": 7.7, "1.5 eV": 6.7, "2 eV": 9.4, "3 eV": 15, "5 eV": 5.6}, "colour_CIELAB": {"L*": 70, "a*": -1, "b*": -10, "C*": 10}, "sunlight_absorbed_by_an_opaque_piece_percent": 45, "daylight_through_a_10_nm_film_percent": 33, "width_of_hyperbolic_range_eV": 0.0, "absorption_of_a_small_sphere_in_water_um2_per_um3": {"400 to 700 nm": 11, "700 to 1350 nm": 11}, "mean_interband_ε2_from_800_to_2500_nm": 9.1}, "structure": {"cell": {"a": 2.846, "c": 5.669}, "sites": [["Mn", "1a", 0, 0, 0], ["Ru", "1b", 0, 0, 0.5], ["Si", "2h", 0.5, 0.5, 0.233]], "relaxed_in": "r²SCAN", "starting_structure": "a calculated one from the Alexandria database"}, "ground_state": {"method": "r²SCAN", "program": "dft", "energy_above_hull_meV_per_atom": 129, "magnetic_order": "ferromagnetic"}, "notes_on_the_results": {"notes": ["The free electrons' plasma energy is 6.13 eV (6.4 across c and 5.6 along c). The plasmon is given for light polarised across c, where the crystal conducts best. With the transitions between bands, the lowest plasmon lies at 1.61 eV, where that polarisation's ε₁ rises through zero and ε₂, with the free electrons' part, is 4.8. With such a loss a zero counts only if its width is under a fifth of its energy, and this one's width is 0.31 eV. By axis, the lowest plasmons are: 1.61 eV across c and none under 8 eV (a zero at 1.39 eV is too damped) along c.", "Up to 8 eV, the mean ε₂ of the transitions between bands has local peaks of 14 at 1.0 eV, 20 at 2.7 eV and 16 at 3.7 eV. For light polarised across c, the ε₂ of the transitions between bands is already over 1 at 0.3 eV, the lowest energy that is looked at, so no onset is given. It is over 1 at the plasmon, so no clear window, in which it would stay under 1, opens there.", "At 633 nm, depending on the polarisation, it reflects 33% across c and 41% along c, a contrast of 8 points.", "Between 0.5 and 5 eV, a small sphere of it in water absorbs with its most prominent peak at 4.48 eV, where its cross-section for each volume is 54 μm² per μm³ and ε is −0.40 + 5.9i for the polarisation that absorbs most. The sphere's plasmon needs ε₁ near −3.5 and a small ε₂.", "From 4.27 eV to 4.51 eV, ε₁ is negative for one polarisation and positive for another, and that is the widest of several such stretches. But to count as hyperbolic it has to be larger in size than ε₂ in both, and no such range is 0.05 eV wide. Within that stretch it comes nearest at 4.47 eV, where ε is 0.63 + 7.6i across c and −0.50 + 5.9i along c."]}, "run_times": {"this_property": ["r²SCAN single point with independent-particle optics (4 atoms, 4,608 k-points, 46 bands, k·p interpolation between the k-points, spin-polarised): 1.9 min on 4 vCPUs (AMD EPYC)."]}}